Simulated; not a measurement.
{"formula": "CaGa2As2", "space_group": "P6_3/mmc", "property": "point defect", "of": {"defect": "N on As's site"}, "method": {"name": "r²SCAN supercell at one k-point, searched from several starting structures in PBEsol, corrected for its size, and set against HSE06's band edges", "program": "VASP 6.6.1, with our DFT code for the band edges and the permittivity, and pydefect 0.10.1 for the correction"}, "notes": ["Charges from +2 to −2 were calculated, in a supercell of 70 atoms whose images lie 10.5 Å apart. There, at one mean-value k-point, away from Γ, VASP relaxed 19 defect structures with PBEsol, and then, with r²SCAN, the best at each charge that the defect held. A relaxation stops, often at its first step in the second functional, once it is predicted to gain under 4 meV more in the first or 8 meV in the second, and that gain is counted. One that runs out of steps may have up to 50 meV left. The size correction (after Kumagai and Oba) uses a static permittivity of 16 to 20 by axis, from our DFT code's perturbation theory with r²SCAN. That functional gives this crystal a direct gap of only 0.44 eV, so the permittivity is a rough one, from a coarse k-mesh that avoids the points of high symmetry.", "N₂ is taken as no richer than at 1000 K and 1 bar, and all else is at 0 K."], "caution": "Some of these results are doubtful; see the notes after them.", "values": {"host_band_gap_eV": 0.48, "stable_charges": [0, -2], "further_charges_may_be_stable": true, "transition_levels": [{"charges": "0/-2", "above_valence_band_eV": 0.36, "below_conduction_band_eV": 0.12}], "formation_energy_with_fermi_level_at_valence_band_top_eV": {"0": 1.6, "-2": 2.32}, "formation_energy_with_fermi_level_in_mid_gap_eV": 1.6, "growth_for_these_energies": {"favours_the_defect": "most", "chemical_potentials_from_elements_at_0_K_eV": {"N": -1.21, "As": -0.93}, "in_equilibrium_with": ["solid CaGaAs (structure by analogy)", "solid GaN from the Materials Project"]}}, "structure": {"cell": {"a": 3.975, "c": 16.729}, "sites": [["Ca", "2a", 0, 0, 0], ["Ga", "4f", "1/3", "2/3", 0.1769], ["As", "4f", "1/3", "2/3", 0.6153]], "relaxed_in": "r²SCAN", "starting_structure": "a guess, made by putting other elements into another crystal's structure, and relaxing or resizing it with learned potentials"}, "ground_state": {"method": "r²SCAN", "program": "our DFT code", "energy_above_hull_meV_per_atom": 0, "magnetic_order": "none"}, "notes_on_the_results": {"notes": ["Aligned by the mean electrostatic potential, HSE06's valence-band top lies 0.09 eV below r²SCAN's, and its conduction-band bottom 0.14 eV above r²SCAN's, whose gap is 0.25 eV with the supercell's settings. Unless it is said below, a deep level stays put while those edges move, so its depth changes by that edge's shift.", "The level (0/−2) is where those two charges cross, but the charge −1 may be stable between them, since its hole might trap itself in so polar a crystal, and no distortion that would trap it was calculated. The charge of 0 may not be stable at all, since the state at a charge of −1 may lie lower.", "At a charge of 0, it has 3 Ga at 2.12 Å and 3 Ca at 2.81 Å, where As had 3 Ga at 2.52 Å and 3 Ca at 3.00 Å. At a charge of −2, it has 2 Ga at 1.99 Å and 3 Ca at 2.32 to 2.94 Å, where As had 3 Ga at 2.52 Å and 3 Ca at 3.00 Å (of which 1 Ga is now 3.24 Å away), and lies 0.7 Å off the site, and one Ga atom has moved 1.3 Å towards the defect's site.", "These further numbers aren't settled. A state at a charge of −1 isn't counted, since a carrier might trap itself more deeply. If it is counted, then by r²SCAN's own states, at +2, 0, −1 and −2, the metastable (−1/−2) lies 0.23 eV above the valence-band top.", "With the Fermi level at the valence-band top, the formation energy is 5.68 eV at a charge of +2. By these runs that charge is never stable, and in a larger cell the defect may not keep it.", "The level (0/−2) lies inside r²SCAN's own conduction band, and would leave the gap if it moved with that edge to HSE06's. An electron that might trap itself beside it wasn't sought. Only the nearest neighbours are listed, so longer bonds may be left out.", "The remaining notes are on the crystal's structure and ground state.", "In r²SCAN, a gap as narrow as this crystal's is often half the real one, or less."], "on_the_method": {"known_error": "This sort of defect wasn't checked systematically, but donors' levels deeper than 0.1 eV were 0.4 eV from measured ones on average, and anion vacancies' 0.6 eV; formation energies were 0.5 eV off for Schottky and Frenkel pairs, nearly all in halides, and a like calculation of neutral oxygen vacancies was 0.8 eV off."}}, "run_times": {"this_property": ["Our DFT code, r²SCAN single point (10 atoms, 72 k-points): 11 s on 4 vCPUs (Intel Xeon).", "Our DFT code, HSE06 single point with band energies, 2 runs (10 atoms, 98 k-points): 47 s (bands at 1 k-point) and 58 s (bands at 3 k-points) on 16 vCPUs (AMD EPYC).", "Our DFT code, r²SCAN single point with band energies (10 atoms, 128 k-points, bands at 4 k-points): 11 s on 4 vCPUs (Intel Xeon).", "Our DFT code, r²SCAN DFPT permittivity and Born charges with their ground state (10 atoms, 72 k-points): 87 s on 16 vCPUs (AMD EPYC).", "Our DFT code, r²SCAN DFPT Γ-point phonons with their ground state (10 atoms, 72 k-points): 12 min on 16 vCPUs (Intel Xeon).", "pydefect, finite-size charge corrections, 17 runs: 2 to 4 s each on 4 vCPUs, summing to 46 s.", "Its runs, timed or not, include those on the perfect crystal, and any on an element, but not those behind its hull of competing phases."]}}